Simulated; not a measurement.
{"formula": "SrRhP", "space_group": "P2_13", "property": "relaxed structure and formation energy", "method": {"name": "r²SCAN", "program": "dft", "known_error": "On compounds other than oxides and halides in our tests, it missed measured formation enthalpies by 0.06 eV per atom and volumes by 1.6% on average. Its competing phases and elements may have used any of our builds. Put on one zero, their energies agreed within 0.13 meV per atom in nine of ten, but about one magnetic run in fifty ended in another state."}, "notes": ["A learned potential took the relaxation's first steps, and DFT finished it. No distortion of lower symmetry was looked for, except any that an order of spins or orbitals brings, so the crystal may be unstable against one.", "The hull is built from a list of measured and predicted phases of these elements, in the same method. Most of those were relaxed by a learned potential and then loosely by DFT, which in a few left the potential's cell as it was.", "In our tests the cohesive energies of 22 transition metals missed by 0.4 eV per atom on average, and a compound carries its elements' errors in proportion.", "The states at the Fermi level are averaged over about 0.1 eV.", "The formation energy is relative to fcc Sr (ferromagnetic in r²SCAN, unlike the real metal; the moments lower that metal by about 8 meV per Sr atom), fcc Rh and black P (measured enthalpies usually start from red P or else from white P, which lies higher).", "Our list of phases has no other structure of this formula, so none was compared."], "structure": {"cell": {"a": 6.333}, "sites": [["Sr", "4a", 0.1212, 0.1212, 0.1212], ["Rh", "4a", 0.4073, 0.4073, 0.4073], ["P", "4a", 0.8375, 0.8375, 0.8375]], "relaxed_in": "r²SCAN", "before_relaxation": {"source": "a calculated one, made by putting other elements into a structure from the Materials Project or the Crystallography Open Database and relaxing it with the learned potential PET-OMat", "space_group": "P2_13", "cell": {"a": 6.37}, "sites": [["Sr", "4a", 0.1194, 0.1194, 0.1194], ["Rh", "4a", 0.4057, 0.4057, 0.4057], ["P", "4a", 0.8385, 0.8385, 0.8385]]}}, "values": {"formation_energy_eV_per_atom": -1.155, "energy_above_hull_meV_per_atom": 0, "cohesive_energy_eV_per_atom": 4.7, "band_gap_eV": 0.0, "states_at_fermi_level_per_eV_per_atom": 0.22, "unenhanced_sommerfeld_coefficient_mJ_per_K2_per_mol_of_atoms": 0.52, "density_g_per_cm3": 5.79, "volume_Å3_per_atom": 21.17, "magnetic_order": "none", "dimensions_of_bonding": 3, "is_polar": false, "nearest_neighbours_Å": {"Rh–P": 2.28, "Sr–P": 3.11}, "neighbours": {"Sr": "4 P (1 at 3.11 and 3 at 3.22 Å) and 1 Rh at 3.14 Å [SrP₄, all to one side, with angles of 77 and 115°; 3 more P at 3.70 Å]", "Rh": "3 P at 2.28 Å [RhP₃ trigonal plane]", "P": "3 Rh at 2.28 Å and 4 Sr (1 at 3.11 and 3 at 3.22 Å)"}, "shortest_distances_of_other_pairs_Å": {"Sr–Sr": 3.88, "Rh–Rh": 3.92}, "lowest_mixture_of_other_formulas": [{"formula": "SrRh2P2", "space_group": "P3_221", "share_of_atoms": 0.417, "formation_energy_eV_per_atom": -1.105, "structure_is_by_analogy": true}, {"formula": "Sr3P2", "space_group": "I-42d", "share_of_atoms": 0.298, "formation_energy_eV_per_atom": -1.259, "structure_is_from": "the Materials Project"}, {"formula": "Sr3Rh7P2", "space_group": "R-3m", "share_of_atoms": 0.286, "formation_energy_eV_per_atom": -0.686, "structure_is_by_analogy": true}], "energy_above_that_mixture_meV_per_atom": -124}, "notes_on_the_results": {"notes": ["Through its 4 P, Sr shares edges with 3 Rh, and corners with 12 Sr (Sr–P–Sr 74 to 136°) and 6 Rh. Through its 3 P, Rh shares edges with 3 Sr, and corners with 6 Sr and 6 Rh (Rh–P–Rh 118°).", "The relaxed crystal is itself among the listed phases, one built by analogy with a form of SrIrP.", "No lower state came from starting with parallel spins.", "Its electrons could fill whole bands, but these overlap the next by at least 0.77 eV."]}, "run_times": {"relaxation_and_ground_state": ["The learned potential PET-MAD, first guess at the structure, which DFT may not use (12 atoms): 13 s on 4 vCPUs (AMD EPYC).", "r²SCAN single point, 5 runs (12 atoms): from 10 s (128 k-points, light settings) to 20 s (432 k-points) on 4 vCPUs (AMD EPYC), summing to 79 s.", "r²SCAN relaxation (12 atoms, 250 k-points, 4 steps): 11 s on 16 vCPUs (AMD EPYC).", "r²SCAN single point with band energies (12 atoms, 250 k-points, bands at 60 k-points): 11 s on 16 vCPUs (AMD EPYC).", "Together these used 12 vCPU-minutes."]}}